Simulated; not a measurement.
{"formula": "In3AlAs4", "space_group": "P-43m", "property": "phonon-limited carrier mobility", "of": {"carriers": "holes"}, "method": {"name": "An attempt at the iterated Boltzmann equation with all phonons and electron–phonon matrix elements in PBEsol at the structure given, dipoles and quadrupoles included, on bands that our own script fitted to HSE06's, with spin–orbit coupling in the bands but not in the permittivities", "program": "ABINIT 10.8.3, and our DFT code for HSE06's bands"}, "notes": ["The mobility is the ordered model's. Order can split the bands' edges, and scattering by disorder is left out, so the disordered alloy's may be several times lower."], "caution": "Some of these results are doubtful; see the notes after them.", "structure": {"cell": {"a": 5.972}, "sites": [["In", "3c", 0, 0.5, 0.5], ["Al", "1a", 0, 0, 0], ["As", "4e", 0.2391, 0.2391, 0.2391]], "relaxed_in": "r²SCAN+rVV10", "starting_structure": "an ordered model of a disordered alloy, made by putting other elements into a structure from the Materials Project or the Crystallography Open Database and relaxing it with the learned potential PET-OMat"}, "values": {"drift_mobility_300K_cm2_per_V_s": null}, "ground_state": {"method": "r²SCAN+rVV10", "program": "our DFT code", "energy_above_hull_meV_per_atom": 8, "magnetic_order": "none"}, "notes_on_the_results": {"notes": ["No value is given, since with spin–orbit coupling, PBEsol leaves only 0.12 eV between the valence and conduction states at the band edge, and may even have them in the wrong order.", "The run's numbers follow all the same, and may be far off. Its mobility at 300 K came out at 190 cm²/(V s).", "The holes lie in one valley at Γ.", "Averaged over the holes at 300 K, their conductivity mass is 0.57 mₑ and their density-of-states mass 0.87 mₑ. The mobility and that conductivity mass imply that they lose their momentum every 61 fs.", "With PBEsol's gap widened by 0.81 eV, and without spin–orbit coupling, the electronic permittivity is 10.9 and the static one 13.5. The difference between their inverses, 0.018, and the polar phonons' energy set how strongly those of long wavelength scatter. The highest phonon has 42 meV. At shorter wavelengths the scattering keeps more of PBEsol's own screening.", "With a third as many wavevectors for the carriers, the mobility is 11% lower, so a finer mesh would probably raise it further.", "The remaining notes are on the crystal's structure and ground state.", "At its size, the gap in r²SCAN+rVV10 is typically 20 to 40% too narrow, by our tests, and can be under half the real one."], "on_the_method": {"known_error": "It leaves out defects, dopants, polarons and two-phonon scattering, and our tests, in which ten mobilities came out 0.7 to 3.2 times those measured, had no run that failed a check, as this one did."}}, "run_times": {"this_property": ["ABINIT, PBEsol search for band valleys with its ground state (8 atoms, bands with spin–orbit coupling): 9.9 min on 32 vCPUs (Intel Xeon).", "ABINIT, PBEsol DFPT electron–phonon coupling with its ground state and iterative Boltzmann mobilities (8 atoms, 3×3×3 q-mesh, k-meshes up to 38×38×38 near the band edge, bands with spin–orbit coupling): 57 min on 60 vCPUs (AMD EPYC)."]}}